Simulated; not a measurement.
{"formula": "RbMgAuTe2", "space_group": "Cmme", "property": "effective masses", "method": {"name": "r²SCAN+rVV10 without spin–orbit coupling or phonons, as the bare bands' conductivity masses, averaged over each edge's carriers at 300 K", "program": "The DFT code and BoltzTraP2 26.3.1", "known_error": "In our tests against HSE06 with spin–orbit coupling, r²SCAN's mean masses were 8% off for the electrons of 12 semiconductors and 13% off for the holes of nine, which were mostly too light."}, "notes": ["A carrier's mass is the harmonic mean over directions.", "The distance to the next band is the least at one k-point, among the states within 0.1 eV of the edge.", "Spin–orbit coupling on its heavy atoms can change the masses markedly.", "Coordinates of k are in the reciprocal axes of the conventional cell.", "The remaining notes are on the crystal's structure and ground state.", "The gap in r²SCAN+rVV10 is typically 20 to 30% too narrow, by our tests.", "With spin–orbit coupling a gap in r²SCAN+rVV10 is usually too narrow, so it needn't be nearer the real one than the gap without."], "values": {"electron_mass_mₑ": 0.42, "electron_masses_by_direction_mₑ": {"along b": 0.39, "along a": 0.43, "along c": 0.46}, "electron_density_of_states_mass_mₑ": 0.77, "effective_density_of_conduction_states_at_300_K_per_cm3": 1.7e+19, "conduction_bottom_at": "zone-boundary point k = (0, 1, 0)", "distance_to_the_next_conduction_band_eV": 0.23, "hole_mass_mₑ": 1.1, "hole_masses_by_direction_mₑ": {"along b": 0.69, "along c": 1.1, "along a": 2.5}, "hole_density_of_states_mass_mₑ": 1.7, "effective_density_of_valence_states_at_300_K_per_cm3": 5.6e+19, "valence_top_at": "zone-boundary point k = (0, 0, 0.5)", "distance_to_the_next_valence_band_eV": 0.0}, "structure": {"cell": {"a": 6.714, "b": 15.192, "c": 6.534}, "sites": [["Rb", "4g", 0, 0.25, 0.2798], ["Mg", "4a", 0.25, 0, 0], ["Au", "4d", 0, 0, 0.5], ["Te", "8m", 0, 0.1178, 0.7859]], "relaxed_in": "r²SCAN+rVV10", "starting_structure": "a calculated one from the Alexandria database"}, "ground_state": {"method": "r²SCAN+rVV10", "program": "dft", "energy_above_hull_meV_per_atom": 21, "magnetic_order": "none"}, "run_times": {"this_property": ["r²SCAN+rVV10 single point with band energies (10 atoms, 36 k-points, bands at 36 k-points): 31 s on 4 vCPUs (Intel Xeon).", "r²SCAN+rVV10 single point with band energies, 5 runs (10 atoms, 36 k-points): from 15 s (bands at 218 k-points) to 34 s (bands at 250 k-points) on 16 vCPUs (Intel Xeon), summing to 1.9 min.", "BoltzTraP2, band interpolation and Boltzmann transport (10 atoms, 6 bands, 720 irreducible k-points): 19 s on 4 vCPUs (AMD EPYC).", "Together these used 35 vCPU-minutes."]}}